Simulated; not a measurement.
{"material": "amorphous SiO₂/largely crystalline HfO₂ with an oxide layer of 50% Tm and 50% Y", "family": "dipole layers between amorphous silica and largely crystalline hafnia", "design": {"dopant": "Y", "codopant": "Tm", "share": 50}, "added_cations_1e14_per_cm2": {"Tm": 3.63, "Y": 3.63}, "method": "Learned potentials made this structure. NEP89 quenched the two films, and PET-MAD relaxed them, and then, with every mass set to 25 u, melted the middle of the stack at 5000 K, held it at 3200 K for 4.5 ps, cooled it to 1400 K in 9 ps and then to 100 K, and relaxed it. r²SCAN in our DFT code at 500 eV (PAW, Γ point, dipole correction) then relaxed it for up to 12 steps, towards 0.12 eV/Å. Atoms tagged 0 stayed where the potentials put them, and those tagged 2 moved as one body. The undoped stacks' and crystalline oxides' values were calculated beforehand in our DFT code, with the same PAW files. A threshold shift is the vacuum step of a blank, which is the same stack with a layer of HfO₂, less this stack's. The learned potential is poor for open 4f shells, so it melted Lu in place of Tm, and only the DFT relaxation tells the two apart. There Tm is trivalent, with its 4f electrons held in the core, so their levels are left out of the gap.", "check_against_measurements": "This method missed its check: for six elements, differences between mean shifts were 0.32 V off, where 0.25 was allowed and predicting no change gives 0.44. That supports a large change's direction, and not its size. The other quantities are unchecked. No measured shift was compared for Tm. Measured with Y alone, in other stacks: −0.14 V for 0.1 nm of its oxide, and −0.22 V for 0.7 nm (Zheng et al., IEEE Transactions on Electron Devices, 2022).", "limits": "There is no silicon channel, gate metal or fixed charge, and the layer was put at the interface by hand. The potentials have no explicit long-range electrostatics. PET-MAD's energies favour large dipoles more than r²SCAN's do, so it probably exaggerates differences between layers. The slab's free faces can set its gap. The melt's height is fixed by an assumed volume for each oxide, which the added thickness mostly repeats.", "note": "This is one small glass. Its step scatters from glass to glass by 0.6 to 1.2 V, depending on the layer, so only the mean of many is a prediction. A state's shares are as our DFT code divides it among the atoms, and another division would give other shares.", "caution": "Some of these results are doubtful; see the notes after them.", "zero_of_the_shifts": "The blank only adds HfO₂ to HfO₂, which should shift nothing, yet its vacuum step lies 0.26 ± 0.05 V from that of the stack with no layer, for an unknown cause. So the zero of these shifts is unsure by about that much, and those from the blank were mostly more negative than the measured ones.", "threshold_shift_of_all_cells_V": {"mean": -0.305, "standard_error": 0.077, "cells": 127, "mean_from_the_stack_with_no_layer": -0.043}, "r2SCAN": {"vacuum_step_hafnia_less_silica_eV": -1.513, "slab_gap_eV": 4.36, "highest_filled_state_shares": {"Si": 0.02, "O": 0.95, "Hf": 0.0, "Y": 0.01, "Tm": 0.02}, "lowest_empty_state_shares": {"Si": 0.0, "O": 0.42, "Hf": 0.57, "Y": 0.0, "Tm": 0.0}, "threshold_shift_V": -0.181, "largest_force_left_eV_per_angstrom": 0.1, "dopants": {"Tm": {"effective_coordination_number": 4.92, "oxygen_bond_angstrom": 2.193, "share_of_its_oxygens_on_Si": 0.63, "share_of_its_oxygens_on_Hf": 0.37}, "Y": {"effective_coordination_number": 5.38, "oxygen_bond_angstrom": 2.275, "share_of_its_oxygens_on_Si": 0.64, "share_of_its_oxygens_on_Hf": 0.5}}, "Si_O_Si_bridges": 38, "oxygens_on_one_Si": 20, "O_O_bonds": 0}, "structure_from_the_learned_potentials": {"cell_angstrom": [10.5, 10.5, 29.0], "elements": "Si O O O O O Si O O O O O Si Si O Si O O O Si O O O Si O Si Si Si O O Si Si O Si Si Si O O O Si Si O Si O O Si O O O O O Si O Si O O O O Si O Si O Si O O O O O O O O O O O O O O O Hf Hf O O O O O Hf Hf Hf Hf O O O O O O O Hf O Hf Hf O Hf O Hf Hf O O O O O Hf O O O O O O Hf O O O Hf O O Hf Hf O Hf O O Hf O Hf Hf O Hf O O O O O O Hf Hf Y Tm O O Tm Tm Y O Y O Y Tm O O O O O O O O", "tags": "11011111001111111000010010000111011000100000100000101010101000101110011111122212122121211121221121222221222111211212211212111112221221221112221111111111111111111111", "positions_angstrom": [[1.561, 10.425, 12.899], [8.173, 5.262, 11.786], [5.498, 1.942, 7.638], [8.55, 0.736, 14.668], [5.987, 5.854, 10.426], [3.44, 8.404, 9.553], [2.673, 6.986, 9.212], [0.972, 1.4, 13.472], [8.62, 5.064, 6.539], [3.021, 6.167, 7.845], [2.675, 9.689, 13.797], [7.975, 7.714, 10.966], [4.794, 8.746, 10.357], [4.634, 6.022, 11.264], [4.783, 7.682, 11.671], [8.96, 5.136, 17.341], [2.565, 3.608, 13.544], [2.45, 4.68, 5.636], [6.457, 4.384, 7.868], [3.416, 8.642, 6.1], [3.221, 0.674, 7.278], [8.222, 5.846, 9.099], [1.993, 8.897, 6.896], [6.089, 3.212, 6.816], [8.231, 4.612, 15.991], [8.752, 9.887, 7.161], [2.376, 6.126, 6.33], [6.188, 8.374, 7.651], [5.011, 3.895, 5.813], [3.853, 1.613, 9.737], [3.809, 1.064, 11.228], [7.542, 1.116, 13.479], [9.232, 0.253, 5.861], [7.641, 6.18, 10.593], [1.154, 2.988, 13.973], [0.744, 7.982, 7.422], [3.233, 3.182, 7.631], [9.786, 8.64, 7.333], [1.133, 7.488, 8.965], [7.53, 5.58, 7.655], [8.826, 3.444, 6.44], [0.48, 1.343, 7.479], [0.002, 1.269, 5.919], [3.533, 9.895, 5.069], [3.224, 6.006, 10.416], [3.462, 3.5, 6.032], [7.404, 2.807, 5.969], [4.726, 8.61, 7.033], [8.807, 0.345, 8.48], [3.287, 2.171, 5.125], [6.418, 4.012, 18.634], [3.953, 1.818, 8.18], [1.514, 3.991, 18.452], [2.821, 0.724, 5.672], [4.531, 4.955, 12.475], [9.991, 2.781, 5.512], [6.95, 8.593, 13.805], [9.069, 2.975, 7.982], [7.4, 7.562, 14.994], [6.768, 6.92, 7.233], [9.789, 1.638, 8.539], [0.836, 6.633, 6.492], [4.161, 3.537, 13.244], [7.237, 9.408, 6.987], [4.77, 10.168, 11.239], [10.229, 1.886, 10.047], [2.351, 0.499, 11.569], [3.229, 7.18, 5.419], [1.272, 0.677, 5.158], [10.456, 5.811, 16.995], [3.228, 1.532, 15.59], [5.985, 8.669, 9.269], [0.937, 9.478, 19.83], [4.779, 9.87, 15.603], [6.681, 1.976, 16.738], [10.108, 5.392, 23.881], [2.051, 5.398, 23.921], [7.619, 3.65, 22.113], [2.388, 0.356, 19.484], [0.903, 0.142, 23.501], [8.024, 6.258, 18.086], [10.145, 3.641, 21.924], [2.052, 8.891, 23.921], [5.08, 3.342, 14.573], [4.852, 5.404, 23.862], [9.751, 0.19, 19.712], [3.483, 8.896, 22.386], [2.428, 2.84, 16.977], [4.156, 7.134, 19.628], [3.628, 9.067, 20.302], [4.854, 1.903, 23.864], [0.81, 1.621, 19.958], [10.145, 7.144, 21.925], [4.894, 7.148, 21.904], [3.52, 1.856, 20.299], [1.75, 0.908, 17.623], [8.736, 5.399, 22.409], [2.041, 6.974, 19.194], [8.735, 1.9, 22.408], [0.903, 7.144, 23.503], [7.621, 7.151, 22.113], [6.144, 0.152, 23.496], [4.853, 8.901, 23.86], [2.138, 5.992, 17.349], [0.904, 3.643, 23.503], [2.365, 0.144, 22.103], [4.893, 3.647, 21.908], [4.128, 0.001, 18.293], [9.125, 3.744, 18.254], [3.938, 5.255, 20.292], [6.145, 3.65, 23.496], [8.837, 2.009, 20.289], [9.33, 1.06, 17.937], [7.293, 5.401, 23.925], [10.072, 5.518, 20.073], [2.367, 3.647, 22.106], [10.108, 8.9, 23.88], [0.174, 7.461, 19.844], [7.33, 10.327, 18.829], [2.055, 1.893, 23.92], [5.929, 8.189, 19.327], [6.145, 7.151, 23.493], [6.07, 1.771, 19.85], [9.851, 8.285, 18.149], [7.776, 8.26, 18.405], [7.552, 2.195, 18.507], [0.54, 9.883, 15.609], [3.484, 1.896, 22.389], [7.296, 1.903, 23.931], [7.617, 0.153, 22.114], [4.821, 3.418, 19.694], [7.293, 8.903, 23.926], [3.483, 5.399, 22.388], [5.458, 10.287, 19.716], [2.364, 7.146, 22.101], [8.735, 8.902, 22.407], [8.887, 8.774, 20.304], [0.805, 2.9, 15.556], [3.003, 4.657, 16.173], [4.892, 0.15, 21.907], [10.113, 1.893, 23.877], [10.143, 0.14, 21.922], [0.006, 3.546, 19.756], [5.204, 1.36, 15.618], [10.282, 7.94, 16.038], [9.734, 1.758, 11.984], [4.312, 2.24, 12.212], [0.19, 9.741, 12.442], [10.061, 1.116, 16.024], [2.646, 9.896, 16.169], [8.5, 4.653, 13.763], [4.235, 6.344, 17.794], [5.481, 4.819, 16.611], [1.974, 7.698, 16.359], [4.927, 9.289, 13.572], [8.736, 8.77, 12.507], [7.839, 8.383, 16.349], [5.979, 0.798, 13.796], [7.894, 2.638, 13.023], [8.069, 0.28, 12.159], [8.891, 7.114, 14.324], [10.417, 3.641, 13.172], [4.235, 3.029, 17.783], [6.32, 6.394, 15.184]]}, "structure_after_r2SCAN": {"cell_angstrom": [10.5, 10.5, 29.0], "elements": "Si O O O O O Si O O O O O Si Si O Si O O O Si O O O Si O Si Si Si O O Si Si O Si Si Si O O O Si Si O Si O O Si O O O O O Si O Si O O O O Si O Si O Si O O O O O O O O O O O O O O O Hf Hf O O O O O Hf Hf Hf Hf O O O O O O O Hf O Hf Hf O Hf O Hf Hf O O O O O Hf O O O O O O Hf O O O Hf O O Hf Hf O Hf O O Hf O Hf Hf O Hf O O O O O O Hf Hf Y Tm O O Tm Tm Y O Y O Y Tm O O O O O O O O", "tags": "11011111001111111000010010000111011000100000100000101010101000101110011111122212122121211121221121222221222111211212211212111112221221221112221111111111111111111111", "positions_angstrom": [[1.587, 10.304, 12.832], [8.128, 5.101, 11.735], [5.498, 1.942, 7.638], [8.578, 0.513, 14.542], [5.952, 5.745, 10.387], [3.439, 8.358, 9.55], [2.652, 6.956, 9.217], [0.996, 1.23, 13.498], [8.62, 5.064, 6.539], [3.021, 6.167, 7.845], [2.676, 9.496, 13.696], [7.916, 7.586, 10.974], [4.8, 8.673, 10.344], [4.607, 5.928, 11.235], [4.785, 7.587, 11.637], [8.94, 4.916, 17.247], [2.554, 3.464, 13.485], [2.45, 4.68, 5.636], [6.457, 4.384, 7.868], [3.416, 8.642, 6.1], [3.221, 0.674, 7.278], [8.228, 5.806, 9.093], [1.993, 8.897, 6.896], [6.089, 3.212, 6.816], [8.16, 4.4, 15.92], [8.752, 9.887, 7.161], [2.376, 6.126, 6.33], [6.188, 8.374, 7.651], [5.011, 3.895, 5.813], [3.875, 1.572, 9.728], [3.842, 0.995, 11.206], [7.526, 0.927, 13.398], [9.232, 0.253, 5.861], [7.6, 6.059, 10.58], [1.154, 2.835, 13.938], [0.744, 7.982, 7.422], [3.233, 3.182, 7.631], [9.786, 8.64, 7.333], [1.121, 7.477, 8.967], [7.53, 5.58, 7.655], [8.826, 3.444, 6.44], [0.48, 1.343, 7.479], [0.002, 1.269, 5.919], [3.533, 9.895, 5.069], [3.184, 5.956, 10.41], [3.462, 3.5, 6.032], [7.404, 2.807, 5.969], [4.726, 8.61, 7.033], [8.807, 0.345, 8.48], [3.287, 2.171, 5.125], [6.458, 3.793, 18.546], [3.953, 1.818, 8.18], [1.534, 3.79, 18.374], [2.821, 0.724, 5.672], [4.499, 4.866, 12.456], [9.991, 2.781, 5.512], [6.955, 8.427, 13.748], [9.069, 2.975, 7.982], [7.389, 7.362, 14.904], [6.768, 6.92, 7.233], [9.789, 1.638, 8.539], [0.836, 6.633, 6.492], [4.162, 3.434, 13.219], [7.237, 9.408, 6.987], [4.775, 10.09, 11.219], [10.265, 1.86, 10.037], [2.373, 0.456, 11.54], [3.229, 7.18, 5.419], [1.272, 0.677, 5.158], [10.436, 5.572, 16.889], [3.213, 1.328, 15.493], [5.994, 8.632, 9.267], [0.972, 9.252, 19.705], [4.77, 9.665, 15.53], [6.701, 1.761, 16.644], [10.18, 5.18, 23.777], [2.123, 5.185, 23.816], [7.691, 3.437, 22.008], [2.408, 0.144, 19.384], [0.975, -0.07, 23.397], [8.008, 6.039, 17.994], [10.217, 3.429, 21.82], [2.124, 8.679, 23.816], [5.084, 3.206, 14.54], [4.924, 5.191, 23.758], [9.794, -0.023, 19.608], [3.555, 8.684, 22.282], [2.441, 2.628, 16.905], [4.164, 6.915, 19.515], [3.663, 8.868, 20.188], [4.926, 1.691, 23.76], [0.852, 1.411, 19.849], [10.217, 6.931, 21.82], [4.966, 6.936, 21.8], [3.57, 1.624, 20.192], [1.734, 0.677, 17.508], [8.808, 5.187, 22.304], [2.052, 6.75, 19.104], [8.807, 1.687, 22.304], [0.975, 6.932, 23.399], [7.693, 6.939, 22.009], [6.216, -0.061, 23.392], [4.925, 8.689, 23.756], [2.156, 5.763, 17.257], [0.976, 3.431, 23.399], [2.437, -0.069, 21.998], [4.965, 3.434, 21.804], [4.141, -0.194, 18.163], [9.144, 3.52, 18.143], [3.988, 5.04, 20.188], [6.217, 3.438, 23.391], [8.878, 1.794, 20.18], [9.348, 0.823, 17.834], [7.365, 5.189, 23.821], [10.058, 5.3, 19.978], [2.439, 3.434, 22.002], [10.18, 8.688, 23.776], [0.187, 7.24, 19.733], [7.331, 10.102, 18.708], [2.127, 1.681, 23.816], [5.932, 7.971, 19.211], [6.217, 6.939, 23.388], [6.098, 1.551, 19.74], [9.855, 8.042, 18.044], [7.777, 8.051, 18.303], [7.576, 1.97, 18.403], [0.533, 9.622, 15.488], [3.556, 1.684, 22.284], [7.368, 1.69, 23.826], [7.689, -0.059, 22.01], [4.864, 3.201, 19.588], [7.365, 8.69, 23.822], [3.555, 5.186, 22.284], [5.468, 10.076, 19.6], [2.436, 6.934, 21.997], [8.807, 8.69, 22.303], [8.924, 8.566, 20.199], [0.805, 2.751, 15.521], [2.986, 4.428, 16.079], [4.964, -0.063, 21.803], [10.185, 1.681, 23.773], [10.215, -0.072, 21.817], [0.015, 3.334, 19.651], [5.184, 1.156, 15.575], [10.277, 7.686, 15.945], [9.749, 1.532, 11.959], [4.363, 2.155, 12.189], [0.196, 9.694, 12.31], [10.108, 0.891, 15.912], [2.639, 9.658, 16.078], [8.458, 4.446, 13.688], [4.24, 6.116, 17.693], [5.54, 4.607, 16.511], [1.973, 7.459, 16.255], [4.942, 9.122, 13.497], [8.768, 8.606, 12.49], [7.835, 8.167, 16.262], [5.969, 0.632, 13.757], [7.872, 2.446, 12.961], [8.025, 0.087, 12.076], [8.881, 6.908, 14.243], [10.4, 3.445, 13.132], [4.266, 2.816, 17.671], [6.301, 6.205, 15.071]]}, "notes_on_the_results": {"known_limit": "Where our DFT code holds a lanthanide's 4f shell in the core, it uses pslibrary's PAW files with an added f projector. That projector was set by agreement with VASP, so a repeat in VASP isn't wholly independent. "}, "run_times": ["melt and quench of 2 cells with the learned potential PET-MAD, 64 runs (164 atoms): 2,358 to 5,002 s each on 4 vCPUs (AMD EPYC, Intel Xeon).", "r²SCAN relaxation in our DFT code, 128 runs (164 atoms): 153 to 1,364 s each on 16 vCPUs (AMD EPYC, Intel Xeon).", "HSE06 single point in our DFT code, 4 runs (164 atoms): 832 to 1,126 s each on 16 vCPUs (AMD EPYC, Intel Xeon)."]}